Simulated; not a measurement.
{"formula": "Y3Rh2Cu", "space_group": "P4/mmm", "property": "orbital make-up of the electronic states", "method": {"name": "r²SCAN, with Löwdin's projections of the states", "program": "our DFT code", "known_error": "In our tests on 61 crystals, our DFT code and VASP agreed within 0.05 eV on a centre and 1 point on a share nine times in ten, but another choice of orbitals often changes a share by 10 to 60% of itself, and typically moves a centre by 0.1 eV, or by 0.3 for an early metal's d and 0.7 for a metal's p."}, "notes": ["Our DFT code projects the states on free atoms' orbitals, made orthogonal by Löwdin's method, and our own script averages over energy, so counts and shares are approximate.", "A shell's centre is the mean energy of the middle 80% of its filled states, over all its element's atoms, and its marks are the means around their 10% and 90% points. Its count includes its share of the bonds, so a formally empty shell has one too.", "Energies are from the Fermi level, and states are counted down to −12 eV, or −17 for Y 4d. A shell may have gaps between its marks, so its centre is a mean and needn't be a level. Weight in a distant band can pull a mark far out, and the centre too.", "Densities of states are of both spins, and are converged to about 5%, except beside narrow peaks and in dips. Those at the Fermi level are averaged over about 0.1 eV, so beside a steep edge they take in its tail.", "The rest of the states lies in shells that aren't named, such as most elements' outer s, or in no orbital, as between the atoms. Most metals' empty p shells aren't projected on, so their neighbours' counts and shares take in part of that weight.", "The d shell of Y is wide enough to take in part of the neighbours' states, so its weight in the filled states and at the Fermi level can be too high."], "caution": "The crystal's structure or ground state is in some doubt; see the notes after the results.", "structure": {"cell": {"a": 3.412, "c": 10.446}, "sites": [["Y", "1a", 0, 0, 0], ["Y", "2g", 0, 0, 0.3285], ["Rh", "2h", 0.5, 0.5, 0.1656], ["Cu", "1d", 0.5, 0.5, 0.5]], "relaxed_in": "r²SCAN", "starting_structure": "a calculated one from the Open Quantum Materials Database"}, "values": {"filled_shells": {"Y 4d": {"electrons_per_atom": 2.1, "centre_eV": -2.35, "lower_mark_eV": -3.8, "upper_mark_eV": -0.4}, "Rh 4d": {"electrons_per_atom": 8.4, "centre_eV": -2.46, "lower_mark_eV": -3.4, "upper_mark_eV": -1.5}, "Cu 3d": {"electrons_per_atom": 9.7, "centre_eV": -3.13, "lower_mark_eV": -3.5, "upper_mark_eV": -2.5}}, "states_at_the_fermi_level_per_eV_per_atom": 0.62, "mean_states_per_eV_per_atom_in_ranges_from_the_fermi_level": {"−1.5 to 0 eV": 0.5, "−0.3 to 0 eV": 0.62, "0 to 0.3 eV": 0.53, "0 to 1.5 eV": 0.68}, "shares_at_the_fermi_level_percent": {"Y 4d": 47, "Rh 4d": 25, "Cu 3d": 3, "the rest": 25}, "states_at_the_fermi_level_per_eV_per_atom_of_its_element": {"Y 4d": 0.58, "Rh 4d": 0.46, "Cu 3d": 0.13}}, "ground_state": {"method": "r²SCAN", "program": "our DFT code", "energy_above_hull_meV_per_atom": 24, "magnetic_order": "none"}, "notes_on_the_results": {"notes": ["Within 1.5 eV of the Fermi level the density of states, per eV and atom and averaged over about 0.1 eV, is highest (0.88) at +1.25 eV. Within 1.5 eV of the Fermi level it is lowest (0.30) at −0.75 eV.", "The remaining notes are on the crystal's structure and ground state.", "Another structure of this formula, one from Alexandria in space group P-3m1, lies 8 meV per atom below the crystal."]}, "run_times": {"this_property": ["Our DFT code, r²SCAN single point with density of states (6 atoms, 400 k-points, 2,527-point k-mesh for the density of states): 28 s on 4 vCPUs (AMD EPYC)."]}}